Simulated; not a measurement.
{"formula": "K2NpMoO6", "space_group": "I4/mmm", "property": "relaxed structure and formation energy", "method": {"name": "r²SCAN+U (U = 1 eV on Np and 2.7 eV on Mo)", "program": "dft", "known_error": "On 18 oxides and halides of Np and Pu in our tests, each left out of the fit of its elements' energies, it missed measured formation enthalpies by 0.04 eV per atom on average, but, partly against estimated enthalpies, it put some halides 0.05 to 0.27 too low."}, "notes": ["A learned potential took the relaxation's first steps, and DFT finished it. No distortion of lower symmetry was looked for, except any that an order of spins or orbitals brings, so the crystal may be unstable against one.", "The values with spin–orbit coupling rest on a further run, with no atom moved and the spins started along c. All the others leave it out.", "The hull is built from a list of measured and predicted phases of these elements, in the same method. Most of those were relaxed by a learned potential and then loosely by DFT, which in a few left the potential's cell as it was.", "The energies of the metals with a U, and of O₂, F₂ and Cl₂, each have a shift that is fitted to measured formation enthalpies.", "A label such as O1 counts that element's sites, in the structure's order.", "The formation energy is relative to bcc K, Np's fitted energy, Mo's fitted energy and O₂'s fitted energy.", "Our list of phases has no other structure of this formula, so none was compared.", "The moments on neptunium are the spins alone, without the orbital moment, which opposes the spin and is usually as large or larger. The real moments on neptunium, and their order, may be quite different, or they may vanish.", "Neptunium has no stable isotope, so this crystal is radioactive.", "Its gap is called direct or indirect in the zone of the magnetic cell, which is twice as large as the crystal's primitive cell and folds its bands.", "The formation energy isn't corrected for spin–orbit coupling.", "The gap in r²SCAN+U may be too narrow, but a U on Mo or W can also open a gap in a crystal that is really a metal.", "r²SCAN+U can choose the wrong magnetic order, or give one to a crystal that really has none.", "With a U, an order of the d orbitals can distort a crystal far more than it really does."], "caution": "Some of these results are doubtful; see the notes after them.", "values": {"formation_energy_eV_per_atom": -2.47, "energy_above_hull_meV_per_atom": 168, "band_gap_eV": 0.92, "gap_is_direct": false, "least_direct_gap_eV": 0.97, "density_g_per_cm3": 6.08, "volume_Å3_per_atom": 13.86, "magnetic_order": "antiferromagnetic", "kind_of_order_is_decided_in_this_method": true, "net_moment_μB_per_formula_unit": 0.0, "band_gap_with_spin_orbit_eV": 0.87, "dimensions_of_bonding": 3, "is_polar": false, "nearest_neighbours_Å": {"Mo–O": 2.0, "Np–O": 2.02, "K–O": 2.9}, "neighbours": {"K": "12 O (4 at 2.90 and 8 at 2.91 Å) [KO₁₂ cuboctahedron]", "Np": "6 O (2 at 2.02 and 4 at 2.11 Å) [NpO₆ octahedron]", "Mo": "6 O (4 at 2.00 and 2 at 2.09 Å) [MoO₆ octahedron]", "O1": "1 Np at 2.02 Å, 1 Mo at 2.09 Å and 4 K at 2.90 Å", "O2": "1 Mo at 2.00 Å, 1 Np at 2.11 Å and 4 K at 2.91 Å"}, "shortest_distances_of_other_pairs_Å": {"K–Np": 3.56, "K–Mo": 3.56}, "lowest_mixture_of_other_formulas": [{"formula": "K2MoO4", "space_group": "C2/m", "share_of_atoms": 0.7, "formation_energy_eV_per_atom": -2.199, "structure_is_from": "the Materials Project"}, {"formula": "NpO2", "space_group": "Fm-3m", "share_of_atoms": 0.3, "formation_energy_eV_per_atom": -3.662, "structure_is_from": "the Materials Project"}], "energy_above_that_mixture_meV_per_atom": 168}, "structure": {"cell": {"a": 5.806, "c": 8.22}, "sites": [["K", "4d", 0, 0.5, 0.25], ["Np", "2a", 0, 0, 0], ["Mo", "2b", 0, 0, 0.5], ["O", "4e", 0, 0, 0.2452], ["O", "8h", 0.2567, 0.2567, 0]], "relaxed_in": "r²SCAN+U (U = 1 eV on Np and 2.7 eV on Mo)", "before_relaxation": {"source": "a calculated one from the Alexandria database", "space_group": "Fm-3m", "cell": {"a": 8.322}, "sites": [["K", "8c", 0.25, 0.25, 0.25], ["Np", "4a", 0, 0, 0], ["Mo", "4b", 0.5, 0.5, 0.5], ["O", "24e", 0.2517, 0, 0]]}}, "notes_on_the_results": {"notes": ["The crystal's structure is within 0.1 Å of space group Fm-3m.", "The crystal's relaxation began in space group Fm-3m with 10 atoms in the primitive cell, and didn't keep that symmetry.", "Through its 6 O, Np shares corners with 6 Mo. Through its 6 O, Mo shares corners with 6 Np. That count leaves out K.", "Occupations of the f and d shells' natural orbitals, out of 1 for each spin, with U = 2.7 eV on Mo and 1 eV on Np: Np, majority 1.00, 0.34, 0.31 × 2, 0.18 × 2, 0.11 and minority 0.29, 0.26, 0.21 × 2, 0.13 × 2, 0.00; Mo, majority 0.93 × 2, 0.38, 0.33, 0.28 and minority 0.34, 0.31, 0.22, 0.18 × 2. These 5f orbitals are found without spin–orbit coupling, which would mix them, so the real states are combinations of them.", "The electrons with a U may settle in several states, and this is the lowest that a search found in this cell. The orbitals with a U have less symmetry than the starting structure, and the atoms were free to follow."]}, "run_times": {"relaxation_and_ground_state": ["The learned potential PET-OMat, first guess at the structure, which DFT may not use (10 atoms): 10 s on 4 vCPUs (AMD EPYC).", "r²SCAN+U single point, 16 runs: from 11 s (10 atoms, 4×4×4 k-mesh, spin-polarised) to 56 s (10 atoms, 200 k-points, spin-polarised, light settings) on 4 vCPUs (Intel Xeon), summing to 8.5 min.", "r²SCAN+U single point, 8 runs (spin-polarised): from 9 s (10 atoms, 6×6×6 k-mesh, light settings) to 47 s (10 atoms, 384 k-points) on 16 vCPUs, summing to 3.7 min.", "r²SCAN+U search for the lowest filling of the orbitals, 3 runs (spin-polarised, light settings): from 13 s (20 atoms, 8 k-points) to 2.4 min (10 atoms, 16 k-points) on 4 vCPUs (Intel Xeon), summing to 4.7 min.", "r²SCAN+U relaxation, 8 runs: from 27 s (10 atoms, 7×7×7 k-mesh, spin-polarised, 2 steps) to 4.4 min (10 atoms, 7×7×7 k-mesh, spin-polarised, 24 steps) on 16 vCPUs, summing to 15 min.", "r²SCAN+U single point with band energies, 4 runs (20 atoms, spin-polarised): from 20 s (75 k-points, bands at 11 k-points) to 51 s (150 k-points, bands at 68 k-points) on 16 vCPUs (Intel Xeon), summing to 2.1 min.", "r²SCAN+U+SOC single point with band energies (20 atoms, 75 k-points, bands at 11 k-points): 62 s on 16 vCPUs (AMD EPYC).", "Together these used 6.8 vCPU-hours."]}}